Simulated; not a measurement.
{"material": "amorphous Be₀.₉Hf₀.₁O₁.₁ on GaN", "family": "amorphous insulators on GaN and silicon carbide", "design": {"channel": "GaN", "host": "Be", "guest": "Hf", "share": 0.1, "nitrogen": 0}, "what": "one periodic stack of amorphous Be₀.₉Hf₀.₁O₁.₁ and GaN(0001), with two interfaces", "formula": "Be63Ga120Hf7H18N120O86", "method": "Quenched from the melt with the learned potential PET-MAD, and partly relaxed in r²SCAN with the channel's inner planes held. The barriers use this stack's line-up, HSE06 edges for the channel, and dielectric-dependent PBE0 edges for the vibrating glass. The channel is two mirrored halves, whose backs are capped with hydrogen and face each other across a gap.", "check_against_measurements": {"summary": "Barriers for holes were compared with 18 photoemission values from three groups, mostly of simple oxides on GaN. A change of insulator within one group's values was 0.63 eV off, against 1.03 eV for predicting no change, but among the metal oxides alone it was hardly better than predicting no change. Barriers for electrons failed the same check (1.6 eV off, no better than no change), and oxynitrides, the interface's own dipole and the other properties are unchecked.", "properties": {"barrier for holes": {"bar": "missed, with an error in a change of 0.63 eV, where 0.5 was allowed and predicting no change gives 1.03", "least_change_taken_as_resolved": "0.65 eV"}}, "failed": {"barrier for electrons": "an error in a change of 1.63 eV, against a bar of 0.50 and 1.60 for predicting no change"}}, "known_limit": "Against 12 measured cases on GaN and SiC, ten of this method's conduction edges were within about 0.8 eV, as often high as low. MgO's was about 3 eV too low, and that of an oxide of Al and Ti 1.5 eV too high. So a change in the barrier for electrons between insulators was no better than predicting none.", "caveats": ["By our own rule, a cell is partly crystallised if its cations' strongest Bragg peak is over half a perfect crystal's. Glassy ones have 0.15 to 0.4 of it, and some lie between.", "The hybrid's gaps of these glasses can miss those of real films by about 2 eV either way. Silica's is 9.9 eV against a measured 8.9 (Afanas'ev and Stesmans, 2000), and MgO's barriers on GaN are 2.3 eV for holes and 0.1 for electrons, against a measured 1.2 and 2.8 (Supardan and colleagues, 2019)."], "quench_ps": 13.8, "partly_crystallised": false, "strongest_bragg_peak_of_the_cations": 0.115, "barriers_ev": {"electrons": 2.806, "holes": 1.702}, "r2scan_gap_at_one_k_point_ev": 2.014, "largest_force_left_ev_angstrom": 0.158, "structure_from_learned_potential": {"lattice_angstrom": [[9.567, 5.524, 0.0], [-9.567, 5.524, 0.0], [0.0, 0.0, 44.357]], "sites_fractional": [["Ga", 0.0019, 0.4942, 0.6303], ["Ga", 0.1568, 0.818, 0.6344], ["Ga", 0.0037, 0.996, 0.6306], ["Ga", 0.1626, 0.3303, 0.6304], ["Ga", 0.3338, 0.6648, 0.6353], ["Ga", 0.3454, 0.1612, 0.6318], ["Ga", 0.4912, 0.4894, 0.6333], ["Ga", 0.6644, 0.8253, 0.6351], ["Ga", 0.5031, 0.9935, 0.6312], ["Ga", 0.6736, 0.3398, 0.6335], ["Ga", 0.8314, 0.6695, 0.635], ["Ga", 0.8299, 0.1593, 0.6295], ["N", 0.1689, 0.6609, 0.6182], ["N", 0.3289, 0.9868, 0.6195], ["N", 0.1751, 0.1666, 0.6187], ["N", 0.3312, 0.4984, 0.6185], ["N", 0.5009, 0.8269, 0.6179], ["N", 0.5047, 0.3322, 0.6176], ["N", 0.6601, 0.6572, 0.6195], ["N", 0.8314, 0.9914, 0.6183], ["N", 0.6649, 0.168, 0.618], ["N", 0.8382, 0.5052, 0.6185], ["N", 0.9984, 0.8273, 0.6169], ["N", 0.9958, 0.3257, 0.6157], ["Ga", 0.1679, 0.6666, 0.5743], ["Ga", 0.3319, 0.9973, 0.5745], ["Ga", 0.168, 0.1667, 0.5741], ["Ga", 0.3338, 0.501, 0.5744], ["Ga", 0.5001, 0.8314, 0.5743], ["Ga", 0.5011, 0.3339, 0.5739], ["Ga", 0.6662, 0.6655, 0.575], ["Ga", 0.8324, 0.9977, 0.574], ["Ga", 0.6662, 0.1677, 0.5739], ["Ga", 0.8339, 0.5016, 0.5744], ["Ga", 0.9996, 0.8315, 0.5739], ["Ga", 0.9996, 0.3328, 0.5727], ["N", 0.0, 0.5, 0.5596], ["N", 0.1667, 0.8333, 0.5596], ["N", 0.0, 0.0, 0.5596], ["N", 0.1667, 0.3333, 0.5596], ["N", 0.3333, 0.6667, 0.5596], ["N", 0.3333, 0.1667, 0.5596], ["N", 0.5, 0.5, 0.5596], ["N", 0.6667, 0.8333, 0.5596], ["N", 0.5, 0.0, 0.5596], ["N", 0.6667, 0.3333, 0.5596], ["N", 0.8333, 0.6667, 0.5596], ["N", 0.8333, 0.1667, 0.5596], ["Ga", 0.0, 0.5, 0.5154], ["Ga", 0.1667, 0.8333, 0.5154], ["Ga", 0.0, 0.0, 0.5154], ["Ga", 0.1667, 0.3333, 0.5154], ["Ga", 0.3333, 0.6667, 0.5154], ["Ga", 0.3333, 0.1667, 0.5154], ["Ga", 0.5, 0.5, 0.5154], ["Ga", 0.6667, 0.8333, 0.5154], ["Ga", 0.5, 0.0, 0.5154], ["Ga", 0.6667, 0.3333, 0.5154], ["Ga", 0.8333, 0.6667, 0.5154], ["Ga", 0.8333, 0.1667, 0.5154], ["N", 0.1667, 0.6667, 0.501], ["N", 0.3333, 1.0, 0.501], ["N", 0.1667, 0.1667, 0.501], ["N", 0.3333, 0.5, 0.501], ["N", 0.5, 0.8333, 0.501], ["N", 0.5, 0.3333, 0.501], ["N", 0.6667, 0.6667, 0.501], ["N", 0.8333, 1.0, 0.501], ["N", 0.6667, 0.1667, 0.501], ["N", 0.8333, 0.5, 0.501], ["N", 0.0, 0.8333, 0.501], ["N", 1.0, 0.3333, 0.501], ["Ga", 0.1667, 0.6667, 0.4569], ["Ga", 0.3333, 1.0, 0.4569], ["Ga", 0.1667, 0.1667, 0.4569], ["Ga", 0.3333, 0.5, 0.4569], ["Ga", 0.5, 0.8333, 0.4569], ["Ga", 0.5, 0.3333, 0.4569], ["Ga", 0.6667, 0.6667, 0.4569], ["Ga", 0.8333, 1.0, 0.4569], ["Ga", 0.6667, 0.1667, 0.4569], ["Ga", 0.8333, 0.5, 0.4569], ["Ga", 0.0, 0.8333, 0.4569], ["Ga", 1.0, 0.3333, 0.4569], ["N", 0.0, 0.5, 0.4425], ["N", 0.1667, 0.8333, 0.4425], ["N", 0.0, 0.0, 0.4425], ["N", 0.1667, 0.3333, 0.4425], ["N", 0.3333, 0.6667, 0.4425], ["N", 0.3333, 0.1667, 0.4425], ["N", 0.5, 0.5, 0.4425], ["N", 0.6667, 0.8333, 0.4425], ["N", 0.5, 0.0, 0.4425], ["N", 0.6667, 0.3333, 0.4425], ["N", 0.8333, 0.6667, 0.4425], ["N", 0.8333, 0.1667, 0.4425], ["Ga", 0.0, 0.5, 0.3983], ["Ga", 0.1667, 0.8333, 0.3983], ["Ga", 0.0, 0.0, 0.3983], ["Ga", 0.1667, 0.3333, 0.3983], ["Ga", 0.3333, 0.6667, 0.3983], ["Ga", 0.3333, 0.1667, 0.3983], ["Ga", 0.5, 0.5, 0.3983], ["Ga", 0.6667, 0.8333, 0.3983], ["Ga", 0.5, 0.0, 0.3983], ["Ga", 0.6667, 0.3333, 0.3983], ["Ga", 0.8333, 0.6667, 0.3983], ["Ga", 0.8333, 0.1667, 0.3983], ["N", 0.1667, 0.6667, 0.3839], ["N", 0.3333, 1.0, 0.3839], ["N", 0.1667, 0.1667, 0.3839], ["N", 0.3333, 0.5, 0.3839], ["N", 0.5, 0.8333, 0.3839], ["N", 0.5, 0.3333, 0.3839], ["N", 0.6667, 0.6667, 0.3839], ["N", 0.8333, 1.0, 0.3839], ["N", 0.6667, 0.1667, 0.3839], ["N", 0.8333, 0.5, 0.3839], ["N", 0.0, 0.8333, 0.3839], ["N", 1.0, 0.3333, 0.3839], ["H", 0.3333, 1.0, 0.3609], ["H", 0.1667, 0.1667, 0.3609], ["H", 0.3333, 0.5, 0.3609], ["H", 0.5, 0.8333, 0.3609], ["H", 0.6667, 0.6667, 0.3609], ["H", 0.6667, 0.1667, 0.3609], ["H", 0.8333, 0.5, 0.3609], ["H", 0.0, 0.8333, 0.3609], ["H", 1.0, 0.3333, 0.3609], ["Ga", 0.0043, 0.5073, 0.002], ["Ga", 0.1578, 0.8356, 0.0015], ["Ga", 0.0111, 0.0107, 0.9975], ["Ga", 0.1692, 0.3369, 0.0025], ["Ga", 0.3375, 0.6641, 0.0011], ["Ga", 0.3418, 0.1749, 0.0004], ["Ga", 0.5021, 0.5031, 0.0017], ["Ga", 0.6669, 0.8315, 0.9982], ["Ga", 0.4936, 0.998, 0.997], ["Ga", 0.676, 0.3419, 0.0048], ["Ga", 0.8309, 0.6692, 0.0031], ["Ga", 0.8243, 0.1632, 0.9964], ["N", 0.1726, 0.6739, 0.0143], ["N", 0.3296, 0.0001, 0.013], ["N", 0.1735, 0.1714, 0.0151], ["N", 0.3357, 0.4998, 0.0168], ["N", 0.5017, 0.8375, 0.0129], ["N", 0.506, 0.3382, 0.0161], ["N", 0.6652, 0.6692, 0.0163], ["N", 0.8372, 0.0029, 0.0112], ["N", 0.661, 0.1629, 0.0142], ["N", 0.8415, 0.5095, 0.0173], ["N", 0.9969, 0.8406, 0.0154], ["N", 0.9944, 0.3321, 0.0129], ["Ga", 0.1679, 0.6678, 0.0587], ["Ga", 0.3338, 0.0003, 0.058], ["Ga", 0.1673, 0.1665, 0.0587], ["Ga", 0.334, 0.4999, 0.0597], ["Ga", 0.501, 0.8346, 0.0577], ["Ga", 0.5002, 0.3341, 0.0594], ["Ga", 0.6661, 0.6671, 0.0593], ["Ga", 0.8342, 0.0003, 0.0569], ["Ga", 0.6659, 0.1647, 0.0582], ["Ga", 0.8347, 0.5017, 0.0602], ["Ga", 0.9996, 0.835, 0.059], ["Ga", 0.9981, 0.3321, 0.058], ["N", 0.0, 0.5, 0.073], ["N", 0.1667, 0.8333, 0.073], ["N", 0.0, 0.0, 0.073], ["N", 0.1667, 0.3333, 0.073], ["N", 0.3333, 0.6667, 0.073], ["N", 0.3333, 0.1667, 0.073], ["N", 0.5, 0.5, 0.073], ["N", 0.6667, 0.8333, 0.073], ["N", 0.5, 0.0, 0.073], ["N", 0.6667, 0.3333, 0.073], ["N", 0.8333, 0.6667, 0.073], ["N", 0.8333, 0.1667, 0.073], ["Ga", 0.0, 0.5, 0.1171], ["Ga", 0.1667, 0.8333, 0.1171], ["Ga", 0.0, 0.0, 0.1171], ["Ga", 0.1667, 0.3333, 0.1171], ["Ga", 0.3333, 0.6667, 0.1171], ["Ga", 0.3333, 0.1667, 0.1171], ["Ga", 0.5, 0.5, 0.1171], ["Ga", 0.6667, 0.8333, 0.1171], ["Ga", 0.5, 0.0, 0.1171], ["Ga", 0.6667, 0.3333, 0.1171], ["Ga", 0.8333, 0.6667, 0.1171], ["Ga", 0.8333, 0.1667, 0.1171], ["N", 0.1667, 0.6667, 0.1315], ["N", 0.3333, 1.0, 0.1315], ["N", 0.1667, 0.1667, 0.1315], ["N", 0.3333, 0.5, 0.1315], ["N", 0.5, 0.8333, 0.1315], ["N", 0.5, 0.3333, 0.1315], ["N", 0.6667, 0.6667, 0.1315], ["N", 0.8333, 1.0, 0.1315], ["N", 0.6667, 0.1667, 0.1315], ["N", 0.8333, 0.5, 0.1315], ["N", 0.0, 0.8333, 0.1315], ["N", 1.0, 0.3333, 0.1315], ["Ga", 0.1667, 0.6667, 0.1757], ["Ga", 0.3333, 1.0, 0.1757], ["Ga", 0.1667, 0.1667, 0.1757], ["Ga", 0.3333, 0.5, 0.1757], ["Ga", 0.5, 0.8333, 0.1757], ["Ga", 0.5, 0.3333, 0.1757], ["Ga", 0.6667, 0.6667, 0.1757], ["Ga", 0.8333, 1.0, 0.1757], ["Ga", 0.6667, 0.1667, 0.1757], ["Ga", 0.8333, 0.5, 0.1757], ["Ga", 0.0, 0.8333, 0.1757], ["Ga", 1.0, 0.3333, 0.1757], ["N", 0.0, 0.5, 0.1901], ["N", 0.1667, 0.8333, 0.1901], ["N", 0.0, 0.0, 0.1901], ["N", 0.1667, 0.3333, 0.1901], ["N", 0.3333, 0.6667, 0.1901], ["N", 0.3333, 0.1667, 0.1901], ["N", 0.5, 0.5, 0.1901], ["N", 0.6667, 0.8333, 0.1901], ["N", 0.5, 0.0, 0.1901], ["N", 0.6667, 0.3333, 0.1901], ["N", 0.8333, 0.6667, 0.1901], ["N", 0.8333, 0.1667, 0.1901], ["Ga", 0.0, 0.5, 0.2342], ["Ga", 0.1667, 0.8333, 0.2342], ["Ga", 0.0, 0.0, 0.2342], ["Ga", 0.1667, 0.3333, 0.2342], ["Ga", 0.3333, 0.6667, 0.2342], ["Ga", 0.3333, 0.1667, 0.2342], ["Ga", 0.5, 0.5, 0.2342], ["Ga", 0.6667, 0.8333, 0.2342], ["Ga", 0.5, 0.0, 0.2342], ["Ga", 0.6667, 0.3333, 0.2342], ["Ga", 0.8333, 0.6667, 0.2342], ["Ga", 0.8333, 0.1667, 0.2342], ["N", 0.1667, 0.6667, 0.2486], ["N", 0.3333, 1.0, 0.2486], ["N", 0.1667, 0.1667, 0.2486], ["N", 0.3333, 0.5, 0.2486], ["N", 0.5, 0.8333, 0.2486], ["N", 0.5, 0.3333, 0.2486], ["N", 0.6667, 0.6667, 0.2486], ["N", 0.8333, 1.0, 0.2486], ["N", 0.6667, 0.1667, 0.2486], ["N", 0.8333, 0.5, 0.2486], ["N", 0.0, 0.8333, 0.2486], ["N", 1.0, 0.3333, 0.2486], ["H", 0.3333, 1.0, 0.2716], ["H", 0.1667, 0.1667, 0.2716], ["H", 0.3333, 0.5, 0.2716], ["H", 0.5, 0.8333, 0.2716], ["H", 0.6667, 0.6667, 0.2716], ["H", 0.6667, 0.1667, 0.2716], ["H", 0.8333, 0.5, 0.2716], ["H", 0.0, 0.8333, 0.2716], ["H", 1.0, 0.3333, 0.2716], ["Be", 0.4249, 0.2185, 0.7452], ["Be", 0.6028, 0.2911, 0.695], ["O", 0.4085, 0.2125, 0.9604], ["O", 0.2558, 0.5085, 0.9097], ["Be", 0.3689, 0.6277, 0.8887], ["O", 0.7365, 0.3627, 0.9653], ["Be", 0.131, 0.8831, 0.8309], ["O", 0.6119, 0.844, 0.7716], ["O", 0.7958, 0.463, 0.8761], ["Be", 0.0375, 0.9061, 0.8803], ["O", 0.209, 0.7077, 0.7291], ["O", 0.341, 0.6145, 0.9621], ["O", 0.7793, 0.5765, 0.7608], ["O", 0.0873, 0.072, 0.8749], ["O", 0.2379, 0.1975, 0.6912], ["Be", 0.7701, 0.476, 0.8418], ["Be", 0.9385, 0.1591, 0.8041], ["Be", 0.8779, 0.4274, 0.9478], ["O", 0.692, 0.6641, 0.9116], ["O", 0.7972, 0.8235, 0.7303], ["Be", 0.7241, 0.74, 0.6967], ["Be", 0.527, 0.059, 0.8734], ["Hf", 0.1861, 0.139, 0.7826], ["Be", 0.3627, 0.7061, 0.9345], ["O", 0.81, 0.666, 0.9617], ["O", 0.6408, 0.7742, 0.9591], ["O", 0.0189, 0.0645, 0.8214], ["Be", 0.9602, 0.6432, 0.803], ["Be", 0.4506, 0.844, 0.8686], ["Be", 0.3486, 0.919, 0.9253], ["Be", 0.5108, 0.4637, 0.7038], ["O", 0.6364, 0.7978, 0.6764], ["Hf", 0.6707, 0.3926, 0.7857], ["Be", 0.3252, 0.3913, 0.8434], ["Be", 0.0821, 0.73, 0.7104], ["O", 0.441, 0.594, 0.763], ["Be", 0.8222, 0.752, 0.8367], ["Be", 0.2933, 0.4612, 0.7514], ["O", 0.975, 0.8467, 0.9154], ["O", 0.7202, 0.4028, 0.6748], ["O", 0.632, 0.1766, 0.7081], ["O", 0.3296, 0.7158, 0.7932], ["O", 0.0175, 0.4109, 0.8737], ["Hf", 0.8333, 0.1267, 0.9092], ["O", 0.0193, 0.322, 0.8145], ["O", 0.5003, 0.2298, 0.7738], ["Be", 0.6856, 0.0969, 0.6866], ["O", 0.7692, 0.9254, 0.9133], ["O", 0.2643, 0.7639, 0.9355], ["O", 0.9503, 0.5704, 0.7156], ["Be", 0.2636, 0.4778, 0.9442], ["O", 0.4974, 0.8437, 0.723], ["O", 0.6072, 0.6019, 0.7158], ["O", 0.9703, 0.7789, 0.8202], ["O", 0.003, 0.0737, 0.7228], ["Be", 0.9379, 0.7557, 0.9442], ["Be", 0.1137, 0.9482, 0.937], ["O", 0.5394, 0.9825, 0.6722], ["O", 0.1292, 0.3406, 0.6714], ["Be", 0.1531, 0.1591, 0.8444], ["O", 0.3652, 0.6894, 0.8576], ["Be", 0.9409, 0.1601, 0.7369], ["Be", 0.4687, 0.0574, 0.6907], ["O", 0.7735, 0.135, 0.9554], ["O", 0.7198, 0.598, 0.8459], ["O", 0.8283, 0.1633, 0.6712], ["Be", 0.7251, 0.0431, 0.8421], ["Be", 0.1245, 0.6945, 0.9493], ["O", 0.0932, 0.7634, 0.6733], ["O", 0.4272, 0.121, 0.8635], ["Be", 0.2234, 0.9841, 0.7226], ["O", 0.1834, 0.3409, 0.9617], ["Be", 0.1569, 0.2131, 0.8922], ["Be", 0.9603, 0.9227, 0.7354], ["O", 0.3964, 0.9213, 0.8908], ["O", 0.9787, 0.3113, 0.718], ["O", 0.3441, 0.9653, 0.7111], ["Be", 0.6383, 0.9342, 0.7412], ["Be", 0.499, 0.7959, 0.6883], ["Be", 0.3402, 0.6403, 0.8236], ["O", 0.4305, 0.4182, 0.6732], ["Be", 0.0727, 0.354, 0.7814], ["Hf", 0.1428, 0.51, 0.7098], ["O", 0.4974, 0.3206, 0.7165], ["O", 0.7626, 0.0852, 0.7384], ["Be", 0.3911, 0.2554, 0.6871], ["Be", 0.2573, 0.3488, 0.6893], ["Be", 0.8762, 0.4897, 0.686], ["Be", 0.1096, 0.8574, 0.7805], ["O", 0.4697, 0.4525, 0.8617], ["O", 0.023, 0.9767, 0.6705], ["Be", 0.1199, 0.3901, 0.8947], ["Be", 0.4917, 0.3615, 0.9462], ["O", 0.0649, 0.8657, 0.7189], ["Be", 0.9952, 0.8308, 0.6827], ["Be", 0.1912, 0.6524, 0.771], ["Be", 0.7194, 0.9118, 0.797], ["Be", 0.3528, 0.8357, 0.72], ["O", 0.8554, 0.3448, 0.9193], ["Hf", 0.6245, 0.1976, 0.9374], ["O", 0.081, 0.0536, 0.9572], ["O", 0.0168, 0.5438, 0.96], ["O", 0.4798, 0.7444, 0.9105], ["Be", 0.4389, 0.2219, 0.8391], ["Be", 0.8915, 0.4119, 0.8876], ["Be", 0.8533, 0.5101, 0.7426], ["O", 0.6523, 0.1299, 0.8985], ["Be", 0.3218, 0.1548, 0.9298], ["O", 0.7771, 0.8138, 0.8059], ["Be", 0.9406, 0.897, 0.8019], ["O", 0.5968, 0.3478, 0.8316], ["Be", 0.0588, 0.3518, 0.8468], ["O", 0.3002, 0.2312, 0.828], ["O", 0.7775, 0.057, 0.8095], ["O", 0.1543, 0.8885, 0.8644], ["Be", 0.3018, 0.9842, 0.8785], ["O", 0.9871, 0.4567, 0.6721], ["O", 0.5671, 0.5099, 0.7955], ["O", 0.2971, 0.3434, 0.7719], ["O", 0.0141, 0.9275, 0.7707], ["O", 0.8334, 0.7141, 0.676], ["O", 0.2647, 0.2423, 0.9178], ["O", 0.2819, 0.4478, 0.7168], ["O", 0.3399, 0.68, 0.6771], ["O", 0.5733, 0.9703, 0.8522], ["Be", 0.1381, 0.211, 0.9409], ["Be", 0.5738, 0.4918, 0.8309], ["Be", 0.4083, 0.4782, 0.7902], ["O", 0.4548, 0.175, 0.6702], ["O", 0.0453, 0.2369, 0.9131], ["O", 0.2106, 0.9723, 0.8033], ["Be", 0.8208, 0.8226, 0.9006], ["O", 0.0865, 0.8097, 0.9598], ["Be", 0.4495, 0.7322, 0.7728], ["O", 0.7827, 0.3536, 0.7531], ["O", 0.2625, 0.0032, 0.9207], ["O", 0.8544, 0.4952, 0.8132], ["Be", 0.6249, 0.8101, 0.9259], ["Hf", 0.6332, 0.4934, 0.8875], ["O", 0.8735, 0.8543, 0.8657], ["Be", 0.6645, 0.6467, 0.9493], ["O", 0.0815, 0.7018, 0.7803], ["O", 0.4806, 0.0092, 0.9544], ["Be", 0.0832, 0.0913, 0.6943], ["Hf", 0.6623, 0.6733, 0.7577], ["O", 0.1547, 0.4898, 0.761], ["O", 0.3414, 0.5023, 0.8193], ["Be", 0.7438, 0.216, 0.7351], ["Be", 0.9653, 0.2919, 0.6826], ["O", 0.2678, 0.1023, 0.7458], ["O", 0.0149, 0.1947, 0.7715], ["O", 0.564, 0.3373, 0.9182], ["O", 0.8537, 0.0958, 0.8644], ["O", 0.1761, 0.3171, 0.8622], ["Be", 0.9371, 0.0173, 0.8568], ["O", 0.532, 0.4997, 0.9603]]}, "structure_after_r2scan": {"lattice_angstrom": [[9.567, 5.524, 0.0], [-9.567, 5.524, 0.0], [0.0, 0.0, 44.357]], "sites_fractional": [["Ga", 0.0006, 0.4945, 0.6303], ["Ga", 0.1551, 0.818, 0.6342], ["Ga", 0.0027, 0.996, 0.6302], ["Ga", 0.1624, 0.3315, 0.6294], ["Ga", 0.3326, 0.6645, 0.6344], ["Ga", 0.3444, 0.1614, 0.632], ["Ga", 0.4898, 0.4894, 0.6327], ["Ga", 0.6635, 0.8252, 0.6347], ["Ga", 0.5041, 0.9949, 0.6327], ["Ga", 0.6715, 0.3393, 0.6337], ["Ga", 0.8293, 0.6686, 0.6346], ["Ga", 0.8277, 0.1598, 0.6305], ["N", 0.1675, 0.6609, 0.6181], ["N", 0.3291, 0.9868, 0.62], ["N", 0.1743, 0.1669, 0.6185], ["N", 0.3306, 0.4993, 0.6177], ["N", 0.5002, 0.8283, 0.6182], ["N", 0.5037, 0.3323, 0.6174], ["N", 0.6589, 0.6575, 0.6192], ["N", 0.8304, 0.9928, 0.6185], ["N", 0.6638, 0.168, 0.6183], ["N", 0.837, 0.5047, 0.6185], ["N", 0.997, 0.827, 0.6167], ["N", 0.9939, 0.3256, 0.6158], ["Ga", 0.1676, 0.6666, 0.5743], ["Ga", 0.3322, 0.9972, 0.5749], ["Ga", 0.1681, 0.1667, 0.5741], ["Ga", 0.3339, 0.5013, 0.574], ["Ga", 0.5001, 0.8321, 0.5746], ["Ga", 0.5011, 0.3339, 0.5739], ["Ga", 0.666, 0.6656, 0.5749], ["Ga", 0.8322, 0.9982, 0.5743], ["Ga", 0.6659, 0.1675, 0.5742], ["Ga", 0.8336, 0.5015, 0.5745], ["Ga", 0.9994, 0.8314, 0.5738], ["Ga", 0.999, 0.3325, 0.5728], ["N", 0.0, 0.5, 0.5596], ["N", 0.1667, 0.8333, 0.5596], ["N", 0.0, 0.0, 0.5596], ["N", 0.1667, 0.3333, 0.5596], ["N", 0.3333, 0.6667, 0.5596], ["N", 0.3333, 0.1667, 0.5596], ["N", 0.5, 0.5, 0.5596], ["N", 0.6667, 0.8333, 0.5596], ["N", 0.5, 0.0, 0.5596], ["N", 0.6667, 0.3333, 0.5596], ["N", 0.8333, 0.6667, 0.5596], ["N", 0.8333, 0.1667, 0.5596], ["Ga", 0.0, 0.5, 0.5154], ["Ga", 0.1667, 0.8333, 0.5154], ["Ga", 0.0, 0.0, 0.5154], ["Ga", 0.1667, 0.3333, 0.5154], ["Ga", 0.3333, 0.6667, 0.5154], ["Ga", 0.3333, 0.1667, 0.5154], ["Ga", 0.5, 0.5, 0.5154], ["Ga", 0.6667, 0.8333, 0.5154], ["Ga", 0.5, 0.0, 0.5154], ["Ga", 0.6667, 0.3333, 0.5154], ["Ga", 0.8333, 0.6667, 0.5154], ["Ga", 0.8333, 0.1667, 0.5154], ["N", 0.1667, 0.6667, 0.501], ["N", 0.3333, 1.0, 0.501], ["N", 0.1667, 0.1667, 0.501], ["N", 0.3333, 0.5, 0.501], ["N", 0.5, 0.8333, 0.501], ["N", 0.5, 0.3333, 0.501], ["N", 0.6667, 0.6667, 0.501], ["N", 0.8333, 1.0, 0.501], ["N", 0.6667, 0.1667, 0.501], ["N", 0.8333, 0.5, 0.501], ["N", 0.0, 0.8333, 0.501], ["N", 1.0, 0.3333, 0.501], ["Ga", 0.1667, 0.6667, 0.4569], ["Ga", 0.3333, 1.0, 0.4569], ["Ga", 0.1667, 0.1667, 0.4569], ["Ga", 0.3333, 0.5, 0.4569], ["Ga", 0.5, 0.8333, 0.4569], ["Ga", 0.5, 0.3333, 0.4569], ["Ga", 0.6667, 0.6667, 0.4569], ["Ga", 0.8333, 1.0, 0.4569], ["Ga", 0.6667, 0.1667, 0.4569], ["Ga", 0.8333, 0.5, 0.4569], ["Ga", 0.0, 0.8333, 0.4569], ["Ga", 1.0, 0.3333, 0.4569], ["N", 0.0, 0.5, 0.4425], ["N", 0.1667, 0.8333, 0.4425], ["N", 0.0, 0.0, 0.4425], ["N", 0.1667, 0.3333, 0.4425], ["N", 0.3333, 0.6667, 0.4425], ["N", 0.3333, 0.1667, 0.4425], ["N", 0.5, 0.5, 0.4425], ["N", 0.6667, 0.8333, 0.4425], ["N", 0.5, 0.0, 0.4425], ["N", 0.6667, 0.3333, 0.4425], ["N", 0.8333, 0.6667, 0.4425], ["N", 0.8333, 0.1667, 0.4425], ["Ga", 0.0, 0.5, 0.3983], ["Ga", 0.1667, 0.8333, 0.3983], ["Ga", 0.0, 0.0, 0.3983], ["Ga", 0.1667, 0.3333, 0.3983], ["Ga", 0.3333, 0.6667, 0.3983], ["Ga", 0.3333, 0.1667, 0.3983], ["Ga", 0.5, 0.5, 0.3983], ["Ga", 0.6667, 0.8333, 0.3983], ["Ga", 0.5, 0.0, 0.3983], ["Ga", 0.6667, 0.3333, 0.3983], ["Ga", 0.8333, 0.6667, 0.3983], ["Ga", 0.8333, 0.1667, 0.3983], ["N", 0.1667, 0.6667, 0.3839], ["N", 0.3333, 1.0, 0.3839], ["N", 0.1667, 0.1667, 0.3839], ["N", 0.3333, 0.5, 0.3839], ["N", 0.5, 0.8333, 0.3839], ["N", 0.5, 0.3333, 0.3839], ["N", 0.6667, 0.6667, 0.3839], ["N", 0.8333, 1.0, 0.3839], ["N", 0.6667, 0.1667, 0.3839], ["N", 0.8333, 0.5, 0.3839], ["N", 0.0, 0.8333, 0.3839], ["N", 1.0, 0.3333, 0.3839], ["H", 0.3333, 1.0, 0.3609], ["H", 0.1667, 0.1667, 0.3609], ["H", 0.3333, 0.5, 0.3609], ["H", 0.5, 0.8333, 0.3609], ["H", 0.6667, 0.6667, 0.3609], ["H", 0.6667, 0.1667, 0.3609], ["H", 0.8333, 0.5, 0.3609], ["H", 0.0, 0.8333, 0.3609], ["H", 1.0, 0.3333, 0.3609], ["Ga", 0.0041, 0.5082, 0.0016], ["Ga", 0.1579, 0.8371, 0.0013], ["Ga", 0.0116, 0.0126, 0.9972], ["Ga", 0.1687, 0.3378, 0.0019], ["Ga", 0.3373, 0.6645, 0.0009], ["Ga", 0.342, 0.1764, 0.0002], ["Ga", 0.5025, 0.5042, 0.0014], ["Ga", 0.6669, 0.8324, 0.998], ["Ga", 0.4937, 0.9991, 0.9966], ["Ga", 0.6766, 0.343, 0.0045], ["Ga", 0.8311, 0.6705, 0.0028], ["Ga", 0.8239, 0.1636, 0.9959], ["N", 0.1726, 0.6751, 0.014], ["N", 0.3299, 0.0016, 0.0128], ["N", 0.1738, 0.173, 0.0149], ["N", 0.3356, 0.5004, 0.0165], ["N", 0.5016, 0.8382, 0.0127], ["N", 0.5067, 0.3395, 0.0159], ["N", 0.6655, 0.6702, 0.0162], ["N", 0.8374, 0.0039, 0.0111], ["N", 0.6611, 0.1638, 0.0139], ["N", 0.8419, 0.5108, 0.0171], ["N", 0.9971, 0.8419, 0.0152], ["N", 0.9943, 0.3331, 0.0127], ["Ga", 0.1679, 0.668, 0.0586], ["Ga", 0.3338, 0.0005, 0.0579], ["Ga", 0.1674, 0.1668, 0.0585], ["Ga", 0.334, 0.4998, 0.0595], ["Ga", 0.5009, 0.8348, 0.0575], ["Ga", 0.5003, 0.3343, 0.0593], ["Ga", 0.6661, 0.6672, 0.0592], ["Ga", 0.8343, 0.0005, 0.0568], ["Ga", 0.6658, 0.1648, 0.058], ["Ga", 0.8348, 0.5019, 0.06], ["Ga", 0.9993, 0.8351, 0.0589], ["Ga", 0.998, 0.3322, 0.0578], ["N", 0.0, 0.5, 0.073], ["N", 0.1667, 0.8333, 0.073], ["N", 0.0, 0.0, 0.073], ["N", 0.1667, 0.3333, 0.073], ["N", 0.3333, 0.6667, 0.073], ["N", 0.3333, 0.1667, 0.073], ["N", 0.5, 0.5, 0.073], ["N", 0.6667, 0.8333, 0.073], ["N", 0.5, 0.0, 0.073], ["N", 0.6667, 0.3333, 0.073], ["N", 0.8333, 0.6667, 0.073], ["N", 0.8333, 0.1667, 0.073], ["Ga", 0.0, 0.5, 0.1171], ["Ga", 0.1667, 0.8333, 0.1171], ["Ga", 0.0, 0.0, 0.1171], ["Ga", 0.1667, 0.3333, 0.1171], ["Ga", 0.3333, 0.6667, 0.1171], ["Ga", 0.3333, 0.1667, 0.1171], ["Ga", 0.5, 0.5, 0.1171], ["Ga", 0.6667, 0.8333, 0.1171], ["Ga", 0.5, 0.0, 0.1171], ["Ga", 0.6667, 0.3333, 0.1171], ["Ga", 0.8333, 0.6667, 0.1171], ["Ga", 0.8333, 0.1667, 0.1171], ["N", 0.1667, 0.6667, 0.1315], ["N", 0.3333, 1.0, 0.1315], ["N", 0.1667, 0.1667, 0.1315], ["N", 0.3333, 0.5, 0.1315], ["N", 0.5, 0.8333, 0.1315], ["N", 0.5, 0.3333, 0.1315], ["N", 0.6667, 0.6667, 0.1315], ["N", 0.8333, 1.0, 0.1315], ["N", 0.6667, 0.1667, 0.1315], ["N", 0.8333, 0.5, 0.1315], ["N", 0.0, 0.8333, 0.1315], ["N", 1.0, 0.3333, 0.1315], ["Ga", 0.1667, 0.6667, 0.1757], ["Ga", 0.3333, 1.0, 0.1757], ["Ga", 0.1667, 0.1667, 0.1757], ["Ga", 0.3333, 0.5, 0.1757], ["Ga", 0.5, 0.8333, 0.1757], ["Ga", 0.5, 0.3333, 0.1757], ["Ga", 0.6667, 0.6667, 0.1757], ["Ga", 0.8333, 1.0, 0.1757], ["Ga", 0.6667, 0.1667, 0.1757], ["Ga", 0.8333, 0.5, 0.1757], ["Ga", 0.0, 0.8333, 0.1757], ["Ga", 1.0, 0.3333, 0.1757], ["N", 0.0, 0.5, 0.1901], ["N", 0.1667, 0.8333, 0.1901], ["N", 0.0, 0.0, 0.1901], ["N", 0.1667, 0.3333, 0.1901], ["N", 0.3333, 0.6667, 0.1901], ["N", 0.3333, 0.1667, 0.1901], ["N", 0.5, 0.5, 0.1901], ["N", 0.6667, 0.8333, 0.1901], ["N", 0.5, 0.0, 0.1901], ["N", 0.6667, 0.3333, 0.1901], ["N", 0.8333, 0.6667, 0.1901], ["N", 0.8333, 0.1667, 0.1901], ["Ga", 0.0, 0.5, 0.2342], ["Ga", 0.1667, 0.8333, 0.2342], ["Ga", 0.0, 0.0, 0.2342], ["Ga", 0.1667, 0.3333, 0.2342], ["Ga", 0.3333, 0.6667, 0.2342], ["Ga", 0.3333, 0.1667, 0.2342], ["Ga", 0.5, 0.5, 0.2342], ["Ga", 0.6667, 0.8333, 0.2342], ["Ga", 0.5, 0.0, 0.2342], ["Ga", 0.6667, 0.3333, 0.2342], ["Ga", 0.8333, 0.6667, 0.2342], ["Ga", 0.8333, 0.1667, 0.2342], ["N", 0.1667, 0.6667, 0.2486], ["N", 0.3333, 1.0, 0.2486], ["N", 0.1667, 0.1667, 0.2486], ["N", 0.3333, 0.5, 0.2486], ["N", 0.5, 0.8333, 0.2486], ["N", 0.5, 0.3333, 0.2486], ["N", 0.6667, 0.6667, 0.2486], ["N", 0.8333, 1.0, 0.2486], ["N", 0.6667, 0.1667, 0.2486], ["N", 0.8333, 0.5, 0.2486], ["N", 0.0, 0.8333, 0.2486], ["N", 1.0, 0.3333, 0.2486], ["H", 0.3333, 1.0, 0.2716], ["H", 0.1667, 0.1667, 0.2716], ["H", 0.3333, 0.5, 0.2716], ["H", 0.5, 0.8333, 0.2716], ["H", 0.6667, 0.6667, 0.2716], ["H", 0.6667, 0.1667, 0.2716], ["H", 0.8333, 0.5, 0.2716], ["H", 0.0, 0.8333, 0.2716], ["H", 1.0, 0.3333, 0.2716], ["Be", 0.4205, 0.2229, 0.744], ["Be", 0.5978, 0.3012, 0.6953], ["O", 0.4072, 0.2151, 0.9601], ["O", 0.2521, 0.5104, 0.9089], ["Be", 0.3662, 0.6335, 0.8885], ["O", 0.7354, 0.3651, 0.9648], ["Be", 0.1309, 0.8844, 0.8306], ["O", 0.6124, 0.8485, 0.7704], ["O", 0.7955, 0.4677, 0.8761], ["Be", 0.0368, 0.9093, 0.8799], ["O", 0.2052, 0.7074, 0.7279], ["O", 0.3385, 0.6148, 0.9617], ["O", 0.7695, 0.5675, 0.7598], ["O", 0.0858, 0.0746, 0.8741], ["O", 0.2322, 0.1939, 0.6892], ["Be", 0.7702, 0.482, 0.842], ["Be", 0.9375, 0.1623, 0.8029], ["Be", 0.8774, 0.4293, 0.9474], ["O", 0.6927, 0.6663, 0.9114], ["O", 0.7953, 0.8204, 0.7298], ["Be", 0.7175, 0.7355, 0.6959], ["Be", 0.5257, 0.0637, 0.8732], ["Hf", 0.1878, 0.1387, 0.7823], ["Be", 0.3642, 0.7105, 0.9349], ["O", 0.8114, 0.6689, 0.9614], ["O", 0.642, 0.7768, 0.9588], ["O", 0.0175, 0.0682, 0.8207], ["Be", 0.9601, 0.6442, 0.8032], ["Be", 0.447, 0.8504, 0.8664], ["Be", 0.3488, 0.9214, 0.9249], ["Be", 0.4685, 0.4692, 0.7058], ["O", 0.6327, 0.7969, 0.6759], ["Hf", 0.6659, 0.3897, 0.7863], ["Be", 0.3235, 0.3955, 0.8433], ["Be", 0.0759, 0.7265, 0.7102], ["O", 0.4398, 0.5947, 0.763], ["Be", 0.82, 0.7545, 0.8363], ["Be", 0.2946, 0.4619, 0.7511], ["O", 0.9756, 0.8497, 0.915], ["O", 0.7198, 0.4045, 0.6747], ["O", 0.62, 0.1832, 0.7088], ["O", 0.3293, 0.7183, 0.7922], ["O", 0.0142, 0.4129, 0.8727], ["Hf", 0.8318, 0.1281, 0.9084], ["O", 0.021, 0.3256, 0.8132], ["O", 0.4948, 0.2319, 0.773], ["Be", 0.6941, 0.0955, 0.6925], ["O", 0.7675, 0.927, 0.9125], ["O", 0.2645, 0.7668, 0.9352], ["O", 0.9445, 0.5683, 0.7159], ["Be", 0.2587, 0.4794, 0.9434], ["O", 0.4879, 0.8354, 0.7231], ["O", 0.5963, 0.6016, 0.7151], ["O", 0.9697, 0.7812, 0.8196], ["O", 0.9996, 0.071, 0.7219], ["Be", 0.939, 0.7594, 0.9439], ["Be", 0.1148, 0.9512, 0.9367], ["O", 0.5417, 0.9829, 0.674], ["O", 0.1324, 0.3487, 0.6703], ["Be", 0.1516, 0.163, 0.8438], ["O", 0.3636, 0.6948, 0.857], ["Be", 0.9522, 0.1696, 0.7349], ["Be", 0.472, 0.0639, 0.6912], ["O", 0.7732, 0.137, 0.9549], ["O", 0.7177, 0.6007, 0.8456], ["O", 0.8281, 0.1698, 0.672], ["Be", 0.7232, 0.048, 0.8409], ["Be", 0.1249, 0.6965, 0.9493], ["O", 0.0876, 0.7602, 0.6729], ["O", 0.4244, 0.1247, 0.864], ["Be", 0.2209, 0.9834, 0.7221], ["O", 0.1799, 0.3421, 0.961], ["Be", 0.1539, 0.2146, 0.8917], ["Be", 0.9577, 0.9211, 0.7351], ["O", 0.3959, 0.9238, 0.8903], ["O", 0.994, 0.3161, 0.7172], ["O", 0.3423, 0.9668, 0.7106], ["Be", 0.6305, 0.9292, 0.7395], ["Be", 0.4969, 0.7996, 0.6874], ["Be", 0.339, 0.6438, 0.8229], ["O", 0.4211, 0.4168, 0.6717], ["Be", 0.0747, 0.3559, 0.7799], ["Hf", 0.1542, 0.515, 0.708], ["O", 0.4857, 0.3252, 0.7161], ["O", 0.7457, 0.0807, 0.7307], ["Be", 0.3885, 0.2581, 0.6865], ["Be", 0.2539, 0.3445, 0.6869], ["Be", 0.8746, 0.4895, 0.6861], ["Be", 0.1059, 0.8561, 0.7806], ["O", 0.4672, 0.4557, 0.8615], ["O", 0.0185, 0.9728, 0.6699], ["Be", 0.1174, 0.3921, 0.8935], ["Be", 0.4959, 0.364, 0.9466], ["O", 0.0624, 0.8647, 0.7187], ["Be", 0.9895, 0.8271, 0.6822], ["Be", 0.1903, 0.6534, 0.7702], ["Be", 0.7176, 0.9141, 0.7963], ["Be", 0.3484, 0.8364, 0.7193], ["O", 0.8546, 0.3475, 0.9189], ["Hf", 0.6248, 0.1998, 0.9369], ["O", 0.0809, 0.0557, 0.9567], ["O", 0.0166, 0.5456, 0.9595], ["O", 0.4787, 0.7456, 0.9107], ["Be", 0.4362, 0.2265, 0.8399], ["Be", 0.891, 0.416, 0.8873], ["Be", 0.8486, 0.5039, 0.7427], ["O", 0.6522, 0.1344, 0.8977], ["Be", 0.3225, 0.1595, 0.9292], ["O", 0.776, 0.8184, 0.8061], ["Be", 0.9386, 0.9001, 0.8015], ["O", 0.5943, 0.3501, 0.8322], ["Be", 0.0569, 0.3551, 0.8457], ["O", 0.2989, 0.2337, 0.8279], ["O", 0.7754, 0.0613, 0.8082], ["O", 0.1531, 0.8904, 0.8643], ["Be", 0.2997, 0.9877, 0.8789], ["O", 0.9892, 0.4607, 0.6722], ["O", 0.5634, 0.5092, 0.7957], ["O", 0.2926, 0.3441, 0.7722], ["O", 0.0127, 0.9289, 0.7705], ["O", 0.8285, 0.7123, 0.6755], ["O", 0.2619, 0.2434, 0.917], ["O", 0.3009, 0.4497, 0.7158], ["O", 0.336, 0.677, 0.6766], ["O", 0.5706, 0.9773, 0.8507], ["Be", 0.1367, 0.2125, 0.9404], ["Be", 0.5721, 0.4935, 0.8308], ["Be", 0.4064, 0.4801, 0.7905], ["O", 0.4531, 0.1782, 0.6698], ["O", 0.043, 0.2385, 0.9122], ["O", 0.2104, 0.9716, 0.803], ["Be", 0.8198, 0.8244, 0.9002], ["O", 0.0879, 0.8128, 0.9594], ["Be", 0.4495, 0.735, 0.7717], ["O", 0.7801, 0.3477, 0.754], ["O", 0.2632, 0.007, 0.9201], ["O", 0.8529, 0.4981, 0.8134], ["Be", 0.6245, 0.8117, 0.9257], ["Hf", 0.6305, 0.4949, 0.8872], ["O", 0.8732, 0.8568, 0.8653], ["Be", 0.6658, 0.6494, 0.9491], ["O", 0.0793, 0.701, 0.7799], ["O", 0.481, 0.0111, 0.9539], ["Be", 0.0796, 0.0868, 0.6936], ["Hf", 0.659, 0.6701, 0.7564], ["O", 0.1596, 0.4918, 0.7593], ["O", 0.3389, 0.5054, 0.8192], ["Be", 0.722, 0.2107, 0.7357], ["Be", 0.9676, 0.2977, 0.6823], ["O", 0.2636, 0.1034, 0.7449], ["O", 0.0095, 0.1959, 0.7699], ["O", 0.5606, 0.3371, 0.9178], ["O", 0.8505, 0.0968, 0.8635], ["O", 0.1733, 0.3199, 0.8616], ["Be", 0.9349, 0.0193, 0.856], ["O", 0.5339, 0.5023, 0.9601]]}, "definitions": "The barrier for holes is the channel's valence edge less the insulator's, and that for electrons is the insulator's conduction edge less the channel's. By our own rule, the glass's valence edge passes over one filled level for every 20 anions, which in oxides usually puts it 0.2 to 0.7 eV under the highest, and with nitrogen can put it further. Its conduction edge passes over up to as many empty levels that are spread over fewer than ten atoms.", "run_times": ["r²SCAN and HSE06 on the channel's crystal (4 atoms): 11 s on 16 vCPUs (Intel Xeon).", "melt, quench and vibrations of the glass with PET-MAD, 6 runs (141 atoms): 4,063 to 6,472 s each on 4 vCPUs (AMD EPYC).", "r²SCAN relaxation of the glass in the DFT code, 6 runs (141 atoms): 141 to 442 s each on 16 vCPUs (AMD EPYC, Intel Xeon).", "levels of the glass in the DFT code, once with HSE06 and twice with dielectric-dependent PBE0, 6 runs (141 atoms): 190 to 374 s each on 16 vCPUs (AMD EPYC).", "melt and quench of the insulator on the channel with PET-MAD, 10 runs (324 atoms): 1,219 to 5,759 s each on 16 vCPUs (AMD EPYC, Intel Xeon).", "r²SCAN relaxation of the stack in the DFT code, 10 runs (414 atoms): 370 to 693 s each on 16 vCPUs (AMD EPYC, Intel Xeon)."]}